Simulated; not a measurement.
{"formula": "Na4CeNp3N8", "space_group": "R-3m", "property": "relaxed structure and formation energy", "method": {"name": "r²SCAN", "program": "dft", "known_error": "On compounds of Pa to Cm in our tests, with or without rVV10, it missed over 50 measured formation enthalpies by 0.07 to 0.08 eV per atom and 147 volumes by 2.2% on average. Its competing phases and elements may have used any of our builds."}, "notes": ["A learned potential took the relaxation's first steps, and DFT finished it. No distortion of lower symmetry was looked for, except any that an order of spins or orbitals brings, so the crystal may be unstable against one.", "In our tests the cohesive energies of Th to Cm missed by up to 1 eV per atom.", "The states at the Fermi level are averaged over about 0.1 eV.", "A label such as Na1 counts that element's sites, in the structure's order.", "The formation energy is relative to bcc Na, fcc Ce, α-Np and N₂ molecules.", "Our list of phases has no other structure of this formula, so none was compared.", "r²SCAN leaves the 4f electron of trivalent Ce at the Fermi level, which can make an insulator a metal. A partly filled 4f shell has several states in r²SCAN, and a calculation can end in one that is up to 0.1 eV per atom above the lowest.", "A partly filled 5f shell has several states in r²SCAN, and a calculation can end in one that is up to 0.1 eV per atom above the lowest, with another gap and another ranking of the magnetic orders. In our tests, r²SCAN's volumes for metals with moments on uranium, plutonium or americium ran from 6% too small to 15% too large.", "The moments on neptunium are the spins alone, without the orbital moment, which opposes the spin and is usually as large or larger. The real moments on neptunium, and their order, may be quite different, and in many such metals they vanish.", "Neptunium has no stable isotope, so this crystal is radioactive.", "r²SCAN can give a metal moments that are too large, or that the real one lacks, and can choose the wrong order."], "caution": "Some of these results are doubtful; see the notes after them.", "values": {"formation_energy_eV_per_atom": -1.118, "energy_above_hull_meV_per_atom": 15, "cohesive_energy_eV_per_atom": 4.85, "band_gap_eV": 0.0, "states_at_fermi_level_per_eV_per_atom": 0.26, "unenhanced_sommerfeld_coefficient_mJ_per_K2_per_mol_of_atoms": 0.62, "density_g_per_cm3": 7.37, "volume_Å3_per_atom": 14.87, "magnetic_order": "ferromagnetic", "kind_of_order_is_decided_in_this_method": false, "net_moment_μB_per_formula_unit": 5.0, "formation_energy_with_spin_orbit_eV_per_atom": -1.154, "band_gap_with_spin_orbit_eV": 0.0, "states_at_fermi_level_with_spin_orbit_per_eV_per_atom": 0.28, "dimensions_of_bonding": 3, "is_polar": false, "nearest_neighbours_Å": {"Np–N": 2.22, "Ce–N": 2.36, "Na–N": 2.61}, "neighbours": {"Na1": "6 N at 2.61 Å [NaN₆ octahedron, angles 79 to 101°]", "Na2": "6 N (2 at 2.67 and 4 at 2.74 Å) [NaN₆ octahedron, angles 81 to 99°]", "Ce": "6 N at 2.36 Å, 6 Na at 3.45 Å and 6 Np at 3.51 Å [CeN₆ octahedron, angles 77 to 103°]", "Np": "6 N (4 at 2.22 and 2 at 2.28 Å), 6 Na at 3.45 Å, 2 Ce at 3.51 Å and 4 Np at 3.51 Å [NpN₆ octahedron, angles 78 to 102°]", "N1": "3 Np at 2.28 Å and 3 Na at 2.67 Å", "N2": "2 Np at 2.22 Å, 1 Ce at 2.36 Å and 3 Na (1 at 2.61 and 2 at 2.74 Å)"}, "shortest_distances_of_other_pairs_Å": {"Na–Na": 3.51}, "lowest_mixture_of_other_formulas": [{"formula": "NaNpN2", "space_group": "C2/m", "share_of_atoms": 0.5, "formation_energy_eV_per_atom": -1.157, "structure_is_from": "OQMD"}, {"formula": "Na2CeNpN4", "space_group": "P2/m", "share_of_atoms": 0.5, "formation_energy_eV_per_atom": -1.109, "structure_is_from": "Alexandria"}], "energy_above_that_mixture_meV_per_atom": 15}, "structure": {"cell": {"a": 7.011, "c": 16.766}, "sites": [["Na", "3a", 0, 0, 0], ["Na", "9e", 0.5, 0, 0], ["Ce", "3b", 0, 0, 0.5], ["Np", "9d", 0.5, 0, 0.5], ["N", "6c", 0, 0, 0.2295], ["N", "18h", 0.1576, 0.8424, 0.1061]], "relaxed_in": "r²SCAN", "before_relaxation": {"source": "a calculated one from the Alexandria database", "space_group": "R-3m", "cell": {"a": 7.021, "c": 16.913}, "sites": [["Na", "3a", 0, 0, 0], ["Na", "9e", 0.5, 0, 0], ["Ce", "3b", 0, 0, 0.5], ["Np", "9d", 0.5, 0, 0.5], ["N", "6c", 0, 0, 0.2284], ["N", "18h", 0.1569, 0.8431, 0.1067]]}}, "notes_on_the_results": {"notes": ["The values with spin–orbit coupling rest on a further run, with no atom moved and the spins started along c. All the others leave it out. With Pa to Cm we haven't tested the coupling's effect on the formation energy against measurement, and it can differ much between functionals and between programs. The coupling's change in the states at the Fermi level is only rough, above all near a band's edge, since its tetrahedra aren't corrected for the bands' curvature.", "The hull is built from a list of measured and predicted phases of these elements, in the same method. Most of those were relaxed by a learned potential and then loosely by DFT, which in a few left the potential's cell as it was. Where a further search of such a phase's structure and magnetic order ended lower and lowers the hull, that result counts.", "Through its 6 N, Na1 shares edges with 6 Na and 6 Np, and corners with 6 Ce. Through its 6 N, Na2 shares edges with 6 Na, 2 Ce and 4 Np, and corners with 6 Np. Through its 6 N, Ce shares edges with 6 Na and 6 Np, and corners with 6 Na. Through its 6 N, Np shares edges with 6 Na, 2 Ce and 4 Np, and corners with 6 Na.", "The relaxed crystal is itself among the listed phases, one from Alexandria.", "The magnetic order is undecided, since the lowest states are too close to rank with confidence.", "Its Fermi level lies about 0.3 eV above a gap of about 0.4 eV, with 2 electrons between them for every 16 atoms. DFT can miss strong correlation in the 5f bands of neptunium, so the real states at the Fermi level may be quite different."]}, "run_times": {"relaxation_and_ground_state": ["The learned potential PET-OMat, first guess at the structure, which DFT may not use (16 atoms): 7 s on 4 vCPUs (Intel Xeon).", "r²SCAN single point, 2 runs (16 atoms): 45 s (6×6×6 k-mesh, light settings) and 78 s (50 k-points, spin-polarised) on 4 vCPUs (Intel Xeon).", "r²SCAN single point, 22 runs (spin-polarised): from 14 s (16 atoms, 6×6×6 k-mesh, light settings) to 13 min (32 atoms, 108 k-points, light settings) on 16 vCPUs, summing to 99 min.", "r²SCAN single point (64 atoms, 64 k-points, spin-polarised, light settings): 15 min on 32 vCPUs (Intel Xeon).", "r²SCAN relaxation, 3 runs (spin-polarised): from 3.2 min (16 atoms, 243 k-points, 7 steps) to 22 min (16 atoms, 196 k-points, 17 steps) on 16 vCPUs, summing to 44 min.", "r²SCAN single point with band energies, 2 runs (16 atoms, 1,024 k-points, spin-polarised): 2.2 min (bands at 3 k-points) and 2.5 min (bands at 111 k-points) on 16 vCPUs (Intel Xeon).", "r²SCAN single point with density of states (16 atoms, 80 k-points, 640-point k-mesh for the density of states, spin-polarised): 39 s on 16 vCPUs (Intel Xeon).", "r²SCAN+SOC single point with density of states (16 atoms, 80 k-points, 640-point k-mesh for the density of states): 1.9 min on 16 vCPUs (AMD EPYC).", "Together these used 48 vCPU-hours."]}}